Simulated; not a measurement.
{"formula": "GaGeSe3", "space_group": "P-31m", "property": "refractive index and optical absorption", "method": {"name": "r²SCAN+rVV10 by independent particles, moved to HSE06's gap, without excitons, local fields, phonons or spin–orbit coupling", "program": "dft", "known_error": "In our tests on 54 crystals with direct gaps over 1.2 eV, it missed the refractive index measured below the gap by 3% on average, while Abbe numbers were about a quarter too high, and absorption near the edge was often only half the measured."}, "notes": ["Local fields would lower the index and the absorption most for light polarised perpendicular to its layers. In our tests on four layered semiconductors, that index less the one within the layers was 0.2 to 0.6 too high, so a large birefringence may be half the real one, and a small one many times too small or of the wrong sign.", "The onsets share the error of HSE06's gap. In our tests on 150 semiconductors to which it gave 1 to 4 eV, HSE06 missed the measured gap by 0.3 eV on average, and was up to about 1 eV too narrow in ionic ones."], "caution": "Some of these results are doubtful; see the notes after them.", "values": {"refractive_index_at_long_wavelengths": 3.07, "electronic_permittivity": 9.4, "refractive_index_at_589_nm": 3.65, "refractive_index_at_589_nm_by_polarisation": {"across c": 3.89, "along c": 3.12}, "birefringence_at_long_wavelengths": 0.521, "birefringence_at_589_nm": 0.77, "abbe_number": null, "onset_of_direct_absorption_at_1_per_μm_eV": 1.88, "onset_above_band_gap_eV": 0.58, "onset_of_direct_absorption_at_10_per_μm_eV": 2.34, "direct_absorption_at_589_nm_per_μm": 2.9, "efficiency_of_an_ideal_solar_cell_0.5_μm_thick_by_direct_absorption_percent": 16.5}, "structure": {"cell": {"a": 6.398, "c": 6.702}, "sites": [["Ga", "2c", "1/3", "2/3", 0], ["Ge", "2e", 0, 0, 0.1751], ["Se", "6k", 0.3606, 0, 0.2487]], "relaxed_in": "r²SCAN+rVV10", "starting_structure": "a calculated one from the Alexandria database"}, "ground_state": {"method": "r²SCAN+rVV10", "program": "dft", "energy_above_hull_meV_per_atom": 69, "magnetic_order": "none"}, "notes_on_the_results": {"notes": ["Every transition is moved up by 0.40 eV, which makes the least direct gap 1.63 eV, as in HSE06. The band gap in HSE06 is 1.30 eV, and without phonons nothing is absorbed between the two.", "The transition across r²SCAN+rVV10's least direct gap, at Γ, is forbidden or nearly so: its Kane energy 2|p|²/m is under 0.01 eV. The first transition at that point whose mean Kane energy is 1 eV or more lies 0.24 eV higher.", "Some polarisation reaches 1 per μm at 1.86 eV, and at 2.24 eV all of them do, a spread of 0.38 eV. By axis, it is first reached at 1.86 eV across c and 2.24 eV along c.", "Up to 9 eV, the mean ε₂, smoothed by 0.1 eV, has peaks of 11 at 3.6 eV, 11 at 5.2 eV and 11 at 7.1 eV.", "Light of 589 nm lies above the direct gap, so the index there is the real part of a complex one, which we haven't tested and which can change fast with the wavelength. The mean index rises by 0.4326 from 656 to 486 nm, for an Abbe number of 6.1, which doesn't count, since the crystal absorbs at or near those wavelengths.", "Sunlight (AM1.5G) offers 35.8 mA/cm² above the band gap of 1.30 eV, of which a film 500 nm thick on a mirror, with no reflection at its front, absorbs 18.2 by direct transitions. With only the radiative loss of a perfect absorber with that gap, a film's efficiency would be 16.5%. With so indirect a gap a real film also absorbs with a phonon's help, as silicon does, and could be far more efficient.", "The remaining notes are on the crystal's structure and ground state.", "At its size, the gap in r²SCAN+rVV10 is typically 20 to 40% too narrow, by our tests, and can be under half the real one."]}, "run_times": {"this_property": ["HSE06 single point with band energies (10 atoms, 81 k-points, bands at 4 k-points): 47 s on 16 vCPUs (AMD EPYC).", "r²SCAN+rVV10 single point with independent-particle optics (10 atoms, 150 k-points, 75-point k-mesh for the optics, 120 bands, k·p interpolation between the k-points): 48 s on 4 vCPUs (AMD EPYC).", "r²SCAN+rVV10 single point with independent-particle optics (10 atoms, 150 k-points, 1 k-point for the optics, 16 empty bands): 21 s on 4 vCPUs (AMD EPYC).", "Together these used 17 vCPU-minutes."]}}